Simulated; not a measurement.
{"material": "amorphous SiO₂/largely crystalline HfO₂ with an oxide layer of 50% Tl and 50% Y", "family": "dipole layers between amorphous silica and largely crystalline hafnia", "design": {"dopant": "Y", "codopant": "Tl", "share": 50}, "added_cations_1e14_per_cm2": {"Tl": 3.63, "Y": 3.63}, "method": "Learned potentials made this structure. NEP89 quenched the two films, and PET-MAD relaxed them, and then, with every mass set to 25 u, melted the middle of the stack at 5000 K, held it at 3200 K for 4.5 ps, cooled it to 1400 K in 9 ps and then to 100 K, and relaxed it. r²SCAN at 500 eV (PAW, Γ point, dipole correction) then relaxed it for up to 12 steps, towards 0.12 eV/Å. Atoms tagged 0 stayed where the potentials put them, and those tagged 2 moved as one body. The undoped stacks' and crystalline oxides' values were calculated beforehand in the DFT code, with the same PAW files. A threshold shift is the vacuum step of a blank, which is the same stack with a layer of HfO₂, less this stack's.", "check_against_measurements": "This method missed its check: for six elements, differences between mean shifts were 0.32 V off, where 0.25 was allowed and predicting no change gives 0.44. That supports a large change's direction, and not its size. The other quantities are unchecked. No measured shift was compared for Tl. Measured with Y alone, in other stacks: −0.14 V for 0.1 nm of its oxide, and −0.22 V for 0.7 nm (Zheng et al., IEEE Transactions on Electron Devices, 2022).", "limits": "There is no silicon channel, gate metal or fixed charge, and the layer was put at the interface by hand. The potentials have no explicit long-range electrostatics. PET-MAD's energies favour large dipoles more than r²SCAN's do, so it probably exaggerates differences between layers. The slab's free faces can set its gap. The melt's height is fixed by an assumed volume for each oxide, which the added thickness mostly repeats.", "note": "This is one small glass. Its step scatters from glass to glass by 0.6 to 1.2 V, depending on the layer, so only the mean of many is a prediction. A state's shares are as the DFT code divides it among the atoms, and another division would give other shares.", "zero_of_the_shifts": "The blank only adds HfO₂ to HfO₂, which should shift nothing, yet its vacuum step lies 0.26 ± 0.05 V from that of the stack with no layer, for an unknown cause. So the zero of these shifts is unsure by about that much, and those from the blank were mostly more negative than the measured ones.", "threshold_shift_of_all_cells_V": {"mean": -0.823, "standard_error": 0.08, "cells": 124, "mean_from_the_stack_with_no_layer": -0.56}, "r2SCAN": {"vacuum_step_hafnia_less_silica_eV": -1.064, "slab_gap_eV": 3.89, "highest_filled_state_shares": {"Si": 0.0, "O": 0.64, "Hf": 0.05, "Y": 0.01, "Tl": 0.3}, "lowest_empty_state_shares": {"Si": 0.01, "O": 0.4, "Hf": 0.15, "Y": 0.05, "Tl": 0.39}, "threshold_shift_V": -0.63, "largest_force_left_eV_per_angstrom": 0.087, "dopants": {"Tl": {"effective_coordination_number": 5.05, "oxygen_bond_angstrom": 2.759, "share_of_its_oxygens_on_Si": 0.48, "share_of_its_oxygens_on_Hf": 0.71}, "Y": {"effective_coordination_number": 4.71, "oxygen_bond_angstrom": 2.203, "share_of_its_oxygens_on_Si": 0.79, "share_of_its_oxygens_on_Hf": 0.47}}, "Si_O_Si_bridges": 39, "oxygens_on_one_Si": 18, "O_O_bonds": 0}, "structure_from_the_learned_potentials": {"cell_angstrom": [10.5, 10.5, 29.0], "elements": "Si O O O O O Si O O O O O Si Si O Si O O O Si O O O Si O Si Si Si O O Si Si O Si Si Si O O O Si Si O Si O O Si O O O O O Si O Si O O O O Si O Si O Si O O O O O O O O O O O O O O O Hf Hf O O O O O Hf Hf Hf Hf O O O O O O O Hf O Hf Hf O Hf O Hf Hf O O O O O Hf O O O O O O Hf O O O Hf O O Hf Hf O Hf O O Hf O Hf Hf O Hf O O O O O O Hf Hf Y Tl O O Tl Tl Y Y O Tl O O O Y O O", "tags": "1101111100111111100001001000011101100010000010000010101010100010111001111112221212212121112122112122222122211121121221121211111222122122111222111111111111111111", "positions_angstrom": [[9.711, 1.079, 11.42], [4.958, 5.964, 12.516], [5.498, 1.942, 7.67], [5.894, 6.623, 10.163], [8.096, 1.358, 11.558], [3.735, 8.121, 9.638], [2.687, 6.933, 9.289], [10.3, 1.905, 12.72], [8.62, 5.064, 6.57], [3.021, 6.167, 7.876], [2.314, 2.037, 12.19], [6.452, 4.228, 13.904], [5.215, 8.119, 10.31], [4.896, 1.55, 13.906], [2.564, 5.294, 13.123], [4.724, 7.188, 16.795], [7.625, 9.299, 13.767], [2.45, 4.68, 5.667], [6.457, 4.384, 7.899], [3.416, 8.642, 6.131], [3.221, 0.674, 7.31], [8.212, 5.798, 9.152], [1.993, 8.897, 6.927], [6.089, 3.212, 6.848], [7.26, 6.722, 13.862], [8.752, 9.887, 7.192], [2.376, 6.126, 6.361], [6.188, 8.374, 7.682], [5.011, 3.895, 5.844], [3.771, 1.669, 9.824], [3.559, 5.323, 11.888], [3.685, 2.301, 11.347], [9.232, 0.253, 5.892], [7.482, 6.324, 10.509], [8.106, 7.919, 14.559], [0.744, 7.982, 7.454], [3.233, 3.182, 7.662], [9.786, 8.64, 7.364], [1.18, 7.566, 9.005], [7.53, 5.58, 7.686], [8.826, 3.444, 6.471], [0.48, 1.343, 7.51], [0.002, 1.269, 5.95], [3.533, 9.895, 5.101], [2.773, 6.046, 10.632], [3.462, 3.5, 6.063], [7.404, 2.807, 6.0], [4.726, 8.61, 7.064], [8.807, 0.345, 8.511], [3.287, 2.171, 5.156], [6.015, 7.187, 17.807], [3.953, 1.818, 8.212], [1.54, 0.598, 14.355], [2.821, 0.724, 5.704], [1.452, 8.562, 16.665], [9.991, 2.781, 5.543], [4.093, 2.654, 14.704], [9.069, 2.975, 8.013], [6.455, 5.564, 13.036], [6.768, 6.92, 7.264], [9.789, 1.638, 8.57], [0.836, 6.633, 6.523], [1.287, 1.923, 13.482], [7.237, 9.408, 7.018], [5.464, 8.891, 11.659], [10.306, 1.805, 10.08], [9.821, 9.995, 11.471], [3.229, 7.18, 5.45], [1.272, 0.677, 5.189], [8.234, 7.628, 11.06], [7.416, 5.19, 11.718], [6.188, 8.904, 9.215], [9.754, 3.172, 17.776], [9.043, 5.377, 20.163], [9.128, 1.832, 20.258], [9.971, 5.36, 23.85], [1.914, 5.365, 23.889], [7.482, 3.617, 22.081], [10.276, 3.789, 15.994], [0.766, 0.11, 23.47], [8.769, 10.343, 18.135], [10.008, 3.609, 21.893], [1.915, 8.859, 23.89], [3.948, 3.882, 11.237], [4.716, 5.371, 23.831], [9.896, 10.49, 19.731], [3.346, 8.864, 22.355], [9.864, 3.607, 19.698], [2.427, 5.27, 18.499], [3.495, 8.822, 20.212], [4.717, 1.871, 23.833], [1.009, 6.827, 18.604], [10.008, 7.111, 21.893], [4.757, 7.116, 21.873], [9.364, 5.476, 15.964], [5.966, 1.849, 19.331], [8.599, 5.367, 22.377], [6.29, 10.317, 17.15], [8.599, 1.867, 22.377], [0.766, 7.112, 23.472], [7.484, 7.119, 22.082], [6.007, 0.119, 23.465], [4.716, 8.869, 23.829], [2.084, 8.887, 18.733], [0.768, 3.611, 23.472], [2.228, 0.111, 22.072], [4.756, 3.614, 21.877], [0.651, 8.801, 20.136], [9.124, 7.538, 17.906], [3.437, 5.599, 20.223], [6.009, 3.618, 23.464], [3.912, 3.965, 18.094], [6.005, 8.987, 19.624], [7.156, 5.369, 23.894], [3.579, 1.851, 20.219], [2.231, 3.614, 22.075], [9.971, 8.868, 23.849], [7.418, 8.885, 18.119], [5.968, 5.285, 19.803], [1.918, 1.861, 23.889], [4.395, 0.056, 14.377], [6.009, 7.119, 23.462], [1.034, 0.202, 18.647], [1.467, 5.264, 16.515], [5.018, 7.032, 19.755], [0.033, 7.002, 16.548], [4.551, 5.871, 15.924], [3.348, 1.864, 22.358], [7.159, 1.87, 23.899], [7.48, 0.121, 22.083], [4.974, 3.502, 19.751], [7.156, 8.87, 23.895], [3.347, 5.366, 22.357], [4.803, 0.229, 19.589], [2.228, 7.114, 22.07], [8.598, 8.87, 22.376], [8.618, 8.784, 20.194], [9.696, 7.821, 14.812], [1.26, 3.977, 19.4], [4.755, 0.117, 21.876], [9.976, 1.861, 23.846], [10.007, 0.108, 21.89], [9.898, 7.222, 19.803], [6.137, 9.862, 15.291], [2.795, 10.021, 15.763], [2.158, 2.034, 17.726], [4.576, 8.514, 15.85], [4.892, 1.684, 12.27], [9.602, 0.277, 15.811], [6.728, 4.373, 16.592], [3.094, 4.521, 15.008], [7.52, 9.626, 11.54], [6.475, 1.306, 14.34], [0.254, 7.742, 11.852], [3.587, 7.172, 18.058], [8.939, 2.748, 15.067], [1.214, 3.189, 14.529], [7.861, 2.722, 13.299], [3.54, 10.282, 17.986], [7.403, 8.327, 15.982]]}, "structure_after_r2SCAN": {"cell_angstrom": [10.5, 10.5, 29.0], "elements": "Si O O O O O Si O O O O O Si Si O Si O O O Si O O O Si O Si Si Si O O Si Si O Si Si Si O O O Si Si O Si O O Si O O O O O Si O Si O O O O Si O Si O Si O O O O O O O O O O O O O O O Hf Hf O O O O O Hf Hf Hf Hf O O O O O O O Hf O Hf Hf O Hf O Hf Hf O O O O O Hf O O O O O O Hf O O O Hf O O Hf Hf O Hf O O Hf O Hf Hf O Hf O O O O O O Hf Hf Y Tl O O Tl Tl Y Y O Tl O O O Y O O", "tags": "1101111100111111100001001000011101100010000010000010101010100010111001111112221212212121112122112122222122211121121221121211111222122122111222111111111111111111", "positions_angstrom": [[9.61, 0.928, 11.314], [4.772, 5.832, 12.385], [5.498, 1.942, 7.67], [5.866, 6.532, 10.092], [7.986, 1.175, 11.403], [3.684, 8.03, 9.67], [2.62, 6.874, 9.292], [10.15, 1.671, 12.654], [8.62, 5.064, 6.57], [3.021, 6.167, 7.876], [2.182, 1.812, 12.124], [6.156, 3.987, 13.747], [5.168, 8.003, 10.303], [4.668, 1.254, 13.827], [2.388, 5.062, 13.075], [4.423, 6.861, 16.623], [7.477, 9.081, 13.655], [2.45, 4.68, 5.667], [6.457, 4.384, 7.899], [3.416, 8.642, 6.131], [3.221, 0.674, 7.31], [8.217, 5.75, 9.148], [1.993, 8.897, 6.927], [6.089, 3.212, 6.848], [7.029, 6.482, 13.741], [8.752, 9.887, 7.192], [2.376, 6.126, 6.361], [6.188, 8.374, 7.682], [5.011, 3.895, 5.844], [3.712, 1.56, 9.787], [3.37, 5.162, 11.839], [3.552, 2.146, 11.311], [9.232, 0.253, 5.892], [7.426, 6.179, 10.504], [7.884, 7.672, 14.415], [0.744, 7.982, 7.454], [3.233, 3.182, 7.662], [9.786, 8.64, 7.364], [1.144, 7.547, 8.999], [7.53, 5.58, 7.686], [8.826, 3.444, 6.471], [0.48, 1.343, 7.51], [0.002, 1.269, 5.95], [3.533, 9.895, 5.101], [2.623, 5.928, 10.59], [3.462, 3.5, 6.063], [7.404, 2.807, 6.0], [4.726, 8.61, 7.064], [8.807, 0.345, 8.511], [3.287, 2.171, 5.156], [5.697, 6.871, 17.65], [3.953, 1.818, 8.212], [1.34, 0.291, 14.204], [2.821, 0.724, 5.704], [1.138, 8.252, 16.484], [9.991, 2.781, 5.543], [3.847, 2.322, 14.648], [9.069, 2.975, 8.013], [6.231, 5.34, 12.913], [6.768, 6.92, 7.264], [9.789, 1.638, 8.57], [0.836, 6.633, 6.523], [1.125, 1.656, 13.391], [7.237, 9.408, 7.018], [5.413, 8.743, 11.665], [10.279, 1.772, 10.082], [9.75, 9.846, 11.29], [3.229, 7.18, 5.45], [1.272, 0.677, 5.189], [8.196, 7.427, 11.144], [7.238, 4.978, 11.621], [6.162, 8.84, 9.239], [9.368, 2.879, 17.572], [8.614, 5.057, 19.954], [8.694, 1.511, 20.047], [9.51, 5.032, 23.646], [1.452, 5.038, 23.685], [7.02, 3.29, 21.877], [9.992, 3.499, 15.825], [0.304, -0.218, 23.266], [8.421, 10.012, 17.909], [9.547, 3.282, 21.689], [1.454, 8.531, 23.686], [3.771, 3.728, 11.186], [4.254, 5.044, 23.627], [9.489, 10.179, 19.535], [2.885, 8.537, 22.151], [9.433, 3.291, 19.499], [2.022, 4.946, 18.335], [3.073, 8.499, 20.018], [4.256, 1.543, 23.629], [0.639, 6.521, 18.436], [9.546, 6.784, 21.689], [4.295, 6.789, 21.669], [9.071, 5.184, 15.742], [5.537, 1.536, 19.17], [8.137, 5.04, 22.173], [5.934, 9.991, 16.966], [8.137, 1.54, 22.173], [0.305, 6.784, 23.268], [7.023, 6.792, 21.878], [5.545, -0.208, 23.261], [4.254, 8.541, 23.625], [1.674, 8.589, 18.549], [0.306, 3.283, 23.268], [1.766, -0.216, 21.868], [4.294, 3.287, 21.673], [0.227, 8.481, 19.95], [8.774, 7.21, 17.712], [3.028, 5.266, 20.037], [5.547, 3.291, 23.26], [3.51, 3.668, 17.871], [5.588, 8.678, 19.435], [6.694, 5.042, 23.69], [3.123, 1.532, 19.995], [1.769, 3.287, 21.871], [9.51, 8.54, 23.645], [7.059, 8.571, 17.951], [5.545, 4.956, 19.62], [1.456, 1.533, 23.685], [4.146, -0.254, 14.186], [5.547, 6.791, 23.258], [0.643, -0.107, 18.483], [1.153, 4.988, 16.345], [4.626, 6.715, 19.568], [-0.272, 6.693, 16.393], [4.341, 5.552, 15.738], [2.886, 1.536, 22.154], [6.697, 1.543, 23.695], [7.019, -0.207, 21.879], [4.535, 3.185, 19.554], [6.694, 8.543, 23.691], [2.885, 5.039, 22.153], [4.393, -0.098, 19.413], [1.766, 6.787, 21.866], [8.137, 8.542, 22.172], [8.19, 8.454, 19.977], [9.47, 7.556, 14.658], [0.832, 3.676, 19.237], [4.293, -0.21, 21.672], [9.514, 1.534, 23.642], [9.545, -0.22, 21.686], [9.495, 6.898, 19.605], [5.877, 9.542, 15.113], [2.546, 9.659, 15.592], [1.794, 1.714, 17.578], [4.296, 8.181, 15.67], [4.768, 1.525, 12.209], [9.389, 0.019, 15.674], [6.509, 4.115, 16.491], [2.863, 4.195, 14.952], [7.467, 9.449, 11.44], [6.241, 1.008, 14.262], [0.224, 7.661, 11.913], [3.251, 6.822, 17.851], [8.68, 2.483, 14.862], [1.011, 2.898, 14.447], [7.545, 2.464, 13.155], [3.157, 9.961, 17.796], [7.135, 8.028, 15.825]]}, "run_times": ["melt and quench of 2 cells with the learned potential PET-MAD, 64 runs (160 atoms): 2,143 to 5,660 s each on 4 vCPUs (AMD EPYC, Intel Xeon).", "r²SCAN relaxation, 124 runs (160 atoms): 97 to 1,588 s each on 16 vCPUs (AMD EPYC, Intel Xeon).", "HSE06 single point, 4 runs (160 atoms): 531 to 1,010 s each on 16 vCPUs (AMD EPYC, Intel Xeon)."]}